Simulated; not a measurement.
{"formula": "CoRhPt", "space_group": "C2/m", "property": "band gap", "method": {"name": "HSE06, without phonons or spin–orbit coupling", "program": "dft", "known_error": "In our tests HSE06 closed several narrow gaps, of up to 0.3 eV, and an optical one of 0.75 eV. A zero can also be false where the real crystal has a lower symmetry."}, "notes": ["The remaining notes are on the crystal's structure and ground state.", "r²SCAN puts the magnetic metals Cr, Fe and Co too low in energy beside many of their compounds, so one that has been made can seem unstable, most of all where that element is among its competing phases.", "The magnetic orders were compared without spin–orbit coupling, which is strong on Rh, and can change which is lowest.", "r²SCAN can give a metal moments that are too large, or that the real one lacks, and can choose the wrong order."], "values": {"band_gap_eV": 0.0}, "structure": {"cell": {"a": 11.379, "b": 2.708, "c": 5.435, "beta": 103.77}, "sites": [["Co", "4i", 0.002, 0, 0.2688], ["Rh", "4i", 0.3408, 0, 0.419], ["Pt", "4i", 0.3444, 0, 0.9213]], "relaxed_in": "r²SCAN", "starting_structure": "a calculated one from the Alexandria database"}, "ground_state": {"method": "r²SCAN", "program": "dft", "energy_above_hull_meV_per_atom": 24, "band_gap_eV": 0.0, "band_gap_with_spin_orbit_eV": 0.0, "magnetic_order": "ferromagnetic"}, "notes_on_the_results": {"notes": ["Neither spin has a gap at the Fermi level in HSE06."]}, "run_times": {"this_property": ["HSE06 single point with band energies (6 atoms, 200 k-points, bands at 14 k-points, spin-polarised): 54 s on 16 vCPUs (Intel Xeon).", "HSE06 single point (6 atoms, 200 k-points, spin-polarised): 47 s on 16 vCPUs (Intel Xeon).", "Together these used 27 vCPU-minutes."]}}